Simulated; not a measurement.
{"formula": "CdS", "space_group": "P6_3mc", "property": "point defect", "of": {"defect": "Cd vacancy"}, "method": {"name": "HSE06 supercell at one k-point, with the atoms relaxed from where r²SCAN+rVV10 left them after a search in PBEsol, and corrected for its size, with r²SCAN+rVV10's changes of energy in a larger supercell of 96 atoms", "program": "VASP 6.6.1, with our DFT code for the band gap and the permittivities, and pydefect 0.10.1 for the correction", "known_error": "This sort of defect wasn't checked systematically, but donors' levels deeper than 0.1 eV were 0.3 eV from measured ones on average, and anion vacancies' 0.5 eV; it binds localised holes less deeply than our study in r²SCAN, by up to 2 eV in the widest gaps; those tests had no larger supercell and no relaxation in the hybrid."}, "notes": ["Charges from +4 to −2 were calculated, in a supercell of 48 atoms whose images lie 10.7 Å apart. There, at one mean-value k-point, away from Γ, VASP relaxed 44 defect structures with PBEsol, and then, with r²SCAN+rVV10, the best at each charge that the defect held. A relaxation stops, often at its first step in the second functional, once it is predicted to gain under 4 meV more in the first or 8 meV in the second, and that gain is counted. One that runs out of steps may have up to 50 meV left. The size correction (after Kumagai and Oba) uses a static permittivity of 8.5 to 9.1 by axis.", "Only the nearest neighbours are listed, so longer bonds may be left out.", "The remaining notes are on the crystal's structure and ground state.", "The gap in r²SCAN+rVV10 is typically 20 to 30% too narrow, by our tests."], "caution": "Some of these results are doubtful; see the notes after them.", "structure": {"cell": {"a": 4.145, "c": 6.733}, "sites": [["Cd", "2b", "1/3", "2/3", 0], ["S", "2b", "1/3", "2/3", 0.377]], "relaxed_in": "r²SCAN+rVV10", "starting_structure": "a measured one from the Crystallography Open Database"}, "values": {"host_band_gap_eV": 2.23, "stable_charges": [4, 2, 0, -2], "transition_levels": [{"charges": "+4/+2", "above_valence_band_eV": 0.07, "below_conduction_band_eV": 2.16}, {"charges": "+2/0", "above_valence_band_eV": 0.79, "below_conduction_band_eV": 1.44}, {"charges": "0/-2", "above_valence_band_eV": 1.07, "below_conduction_band_eV": 1.16}]}, "ground_state": {"method": "r²SCAN+rVV10", "program": "our DFT code", "energy_above_hull_meV_per_atom": 0, "magnetic_order": "none"}, "notes_on_the_results": {"notes": ["VASP then relaxed the perfect cell and eight of the defect's structures in HSE06, on the same lattice but without dispersion forces. The perfect cell's atoms hardly moved. The valence-band top is the perfect cell's highest level, moved by r²SCAN's step from its k-point to the true top, and the gap of 2.2 eV is HSE06's by our DFT code.", "A hybrid can put a charge's structures and spins in another order than r²SCAN+rVV10 does, and tends to favour bonds between anions. So any other one that r²SCAN+rVV10 had relaxed was to be repeated too, if by r²SCAN+rVV10's differences of energy it would come within 0.5 eV of being stable in HSE06, or within 0.8 eV where it has more such bonds than r²SCAN+rVV10's choice. That added two relaxations, at a charge of +4 and +2, but none of them changes the stable states. These states were compared only in the first supercell.", "With r²SCAN+rVV10, VASP also relaxed the states that are stable or nearly so in a larger supercell, of 96 atoms whose images lie 13.5 Å apart, and corrected them likewise. That changed their energies by +0.01 eV at +4, +0.09 eV at +3, +0.06 eV at +2, +0.07 eV at +1, +0.04 eV at 0, +0.02 eV at −1 and −0.02 eV at −2. HSE06 wasn't run in that cell, and its energies at those charges are given the same changes.", "As the Fermi level rises through the gap, the defect's charge goes from +4 to +2, then 0, then −2. (+4/+2) lies 0.07 eV above the valence-band top and 2.16 eV below the conduction-band bottom. It takes more than one electron at once (negative U), and there the charge +3 lies 0.24 eV higher. (+2/0) lies 0.79 eV above the valence-band top and 1.44 eV below the conduction-band bottom. It takes more than one electron at once (negative U), and there the charge +1 lies 0.35 eV higher. (0/−2) lies 1.07 eV above the valence-band top and 1.16 eV below the conduction-band bottom. It takes more than one electron at once (negative U), and there the charge −1 lies 0.24 eV higher.", "Counting from the valence-band top, the study from r²SCAN+rVV10's energies, in the same gap, has (+2/0) at 0.64 eV; (0/−1) unsettled at 0.68 eV; (−1/−2) at 1.10 eV. That study's energy at a charge of −1 isn't plain r²SCAN's, whose self-interaction tends to spread a carrier. The trapped hole's energy is taken from its orbital, as calculated in the same structure without that carrier.", "At a charge of −2, its 4 nearest S (at first 2.53 Å away) move about 0.15 Å inwards. At a charge of 0, one S atom nearby moves 1.1 Å towards the site, and then has 1 S at 2.09 Å, while one other S atom moves 1.0 Å. At a charge of +2, one S atom nearby moves 2.4 Å, into the empty site, and then has 2 S at 2.07 Å. At a charge of +4, one S atom nearby moves 2.2 Å, into the empty site, and then has 2 S at 1.97 to 2.08 Å, while one other S atom moves 2.2 Å towards the site, and 4 atoms have between them formed 3 S–S bonds of 1.97 to 2.08 Å.", "The defect's own relaxation in HSE06 gained 0.02 eV at +4, 0.01 eV at +3, 0.02 eV at +2, 0.02 eV at +1, 0.02 eV at 0, 0.07 eV at −1 and 0.01 eV at −2. With self-interaction taken out, the study in r²SCAN traps a hole 1.10 eV from the valence-band top, at a charge of −1. Methods can differ by half an eV or more on such a carrier, even on one structure.", "The following capture's numbers are only for information, and aren't settled, since one of its two states isn't counted as stable. At a charge of +1 the defect can capture a hole from the valence-band top, which frees 1.14 eV. Its luminescence isn't settled, since the run at a charge of +2 with the atoms held didn't finish. This capture is at the level (+2/+1), 1.14 eV above the valence-band top and 1.09 eV below the conduction-band bottom. That isn't among the levels above, since the state at a charge of +1 misses being stable by 0.35 eV where it comes nearest. In that state, with one unpaired electron and 86% of the atoms' spin on two S, one S atom nearby moves 1.2 Å, and then has 1 S at 1.97 Å, while one other S atom moves 1.1 Å.", "At a charge of 0 or above, the vacancy's holes can bond the anions around it in many ways. So further starting structures brought those anions together, or moved one towards the empty site. The most promising new structures, if any, were also relaxed in r²SCAN+rVV10, and count where it finds them clearly lower. A still lower one isn't ruled out. That near the valence-band top, and at so high a charge, (+4/+2) may not lie in the gap at all, given the error of the correction for the cell's size."]}, "run_times": {"this_property": ["Our DFT code, r²SCAN single point, 2 runs (4 atoms): 6 s (144 k-points) and 8 s (486 k-points) on 4 vCPUs (AMD EPYC).", "Our DFT code, r²SCAN single point with band energies, 3 runs (4 atoms): from 5 s (144 k-points, bands at 3 k-points) to 6 s (245 k-points, bands at 4 k-points) on 4 vCPUs (AMD EPYC), summing to 17 s.", "Our DFT code, HSE06 single point (4 atoms, 144 k-points): 10 s on 16 vCPUs (AMD EPYC).", "Our DFT code, r²SCAN DFPT Γ-point phonons, permittivity and Born charges with their ground state (4 atoms, 196 k-points, 600-point k-mesh for the density and further k-points of its own for the field's response): 61 s on 4 vCPUs (AMD EPYC).", "pydefect, finite-size charge corrections, 64 runs: 2 to 4 s each on 4 vCPUs, summing to 2.5 min.", "Its runs, timed or not, include those on the perfect crystal, and the semilocal search for the defect's structures."]}}